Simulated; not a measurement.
{"material": "TiN(001) on SnO₂(110) (rutile structure)", "family": "metal films on ceramics with which they would react", "design": {"metal": "TiN(001)", "substrate": "SnO2(110)"}, "interface": "TiN(001) on SnO₂(110) (rutile structure)", "metal_structure": "rock salt", "model": "A clean film on a clean face, at 0 K. It is strained to a common cell with at least six of its atoms to a layer, and never to a smaller one or a multiple of that, even where the two lattices match, so it usually meets the face at many different sites. The work of adhesion is the work to part them, or twice the metal's surface energy if that is less. The contact angle follows from it by the Young–Dupré equation.", "method": "r²SCAN+rVV10 with PAW at 450 eV, in the DFT code. The learned potential PET-MAD searched for the face's reconstruction and the film's placing, and DFT relaxed the lowest that it found, with the ceramic's lower half held and the film's outer layers rigid. There is no dipole correction. Each material's crystal and surface energy, and an insulator's band edges, were calculated once beforehand, and aren't among this design's timed runs.", "check_against_measurements": {"summary": "This method failed its check. On 45 pairs that would react, changes in the work of adhesion were 1.3 J/m² from those of liquid drops, mostly read at second hand, where 0.45 was allowed and predicting none gives 0.94. Under half of the large changes had the right sign. The drops' works were divided by 0.78, for temperature. A real drop lies on the products of its reaction, while this film lies on the unreacted crystal. The angle was not scored, and the height and any barrier are unchecked.", "properties": {}}, "warnings": ["A barrier below about 1 eV may be no barrier at all, since r²SCAN's Fermi level stops near its own conduction edge, which lies up to 0.8 eV below HSE06's.", "The film is perfectly ordered, and none of its elements is let gather at a face. Its contact angle is only formal."], "caution": "Some of these results are doubtful; see the notes after them.", "work_of_adhesion_J_per_m2": 1.94, "work_to_part_J_per_m2": 1.94, "work_to_part_before_sides_relax_J_per_m2": 2.66, "work_to_part_by_PET_MAD_J_per_m2": 1.27, "given_back_as_sides_relax_J_per_m2": {"film": 0.39, "ceramic": 0.33}, "contact_angle_degrees": 85, "metal_surface_energy_J_per_m2": 1.78, "ceramic_surface_energy_mean_of_both_faces_J_per_m2": 1.61, "first_layer_above_highest_ceramic_atom_angstrom": 2.03, "first_layer_to_nearest_ceramic_atom": {"N–O": {"least_angstrom": 2.71, "mean_angstrom": 2.91, "film_atoms": 5, "film_atoms_near_the_least": 3, "near_means_within_angstrom": 0.35}, "N–Sn": {"least_angstrom": 3.34, "mean_angstrom": 3.5, "film_atoms": 5, "film_atoms_near_the_least": 3, "near_means_within_angstrom": 0.35}, "Ti–O": {"least_angstrom": 1.96, "mean_angstrom": 2.76, "film_atoms": 5, "film_atoms_near_the_least": 2, "near_means_within_angstrom": 0.35}, "Ti–Sn": {"least_angstrom": 3.55, "mean_angstrom": 3.71, "film_atoms": 5, "film_atoms_near_the_least": 5, "near_means_within_angstrom": 0.35}}, "in_the_top_angstrom_of_a_cell_of_the_bare_face": "1 O", "area_angstrom2": 42.9, "film_principal_strains": [0.0047, -0.0428], "angle_as_laid_between_film_shortest_in_plane_bond_and_face_shortest_repeat_degrees": 19.3, "k_mesh": [4, 4, 1], "electron_barrier_with_HSE06_edges_eV": -0.87, "ceramic_HSE06_gap_on_its_mesh_eV": 2.92, "barrier_range_over_the_middle_atoms_eV": 0.59, "barrier_definition": "The bulk's HSE06 conduction edge, lined up on the electrostatic potential at the slab's middle atoms, less the slab's r²SCAN+rVV10 Fermi level. The range is the span of those atoms' line-ups. That span is between single sites of a thin, relaxed slab, and isn't the mean's error. In 173 test designs the innermost atoms alone moved the mean by at most about 0.25 eV.", "bulk_HSE06_and_r2SCAN_edges_seconds_on_16_CPUs": 33, "structure_relaxed_by_PET_MAD": {"cell_angstrom": [[0.0, 6.395, 0.0], [-6.712, 0.0, 0.0], [0.0, 0.0, 28.897]], "elements": ["O", "O", "Sn", "Sn", "Sn", "Sn", "O", "O", "O", "O", "O", "O", "O", "O", "Sn", "Sn", "Sn", "Sn", "O", "O", "O", "O", "O", "O", "O", "O", "Sn", "Sn", "Sn", "Sn", "O", "O", "O", "O", "O", "O", "Ti", "Ti", "Ti", "Ti", "Ti", "N", "N", "N", "N", "N", "Ti", "Ti", "Ti", "Ti", "Ti", "N", "N", "N", "N", "N", "Ti", "Ti", "Ti", "Ti", "Ti", "N", "N", "N", "N", "N", "Ti", "Ti", "Ti", "Ti", "Ti", "N", "N", "N", "N", "N"], "positions_angstrom": [[-3.357, 0.0, 5.5], [-3.357, 3.197, 5.5], [-0.0, 6.395, 6.886], [-0.0, 3.197, 6.886], [-3.356, 1.599, 6.672], [-3.356, 4.796, 6.672], [-5.468, 1.598, 6.657], [-5.468, 4.796, 6.657], [-1.244, 1.598, 6.657], [-1.244, 4.796, 6.657], [-3.355, 6.395, 8.12], [-3.355, 3.197, 8.12], [-0.0, 0.0, 8.879], [-0.0, 3.197, 8.879], [-3.356, 0.0, 10.178], [-3.356, 3.197, 10.178], [0.0, 1.599, 10.178], [0.0, 4.796, 10.178], [-2.052, 1.599, 10.178], [-2.052, 4.796, 10.178], [-4.66, 1.599, 10.178], [-4.66, 4.796, 10.178], [-0.028, -0.009, 11.508], [0.018, 3.206, 11.508], [-3.301, 6.377, 12.294], [-3.392, 3.222, 12.294], [-0.099, 6.397, 13.5], [0.11, 3.202, 13.501], [-3.35, 1.602, 13.583], [-3.35, 4.8, 13.658], [-5.435, 1.527, 13.721], [-5.432, 4.889, 13.833], [-1.264, 1.679, 13.748], [-1.27, 4.71, 13.847], [-3.126, 0.053, 14.912], [-3.588, 3.152, 14.911], [-4.009, 2.905, 16.895], [-2.725, 0.304, 16.897], [-1.338, 4.16, 17.144], [-6.724, 1.604, 17.146], [-5.396, 5.444, 17.144], [-2.005, 2.233, 17.004], [-0.675, -0.31, 16.91], [-6.058, 3.521, 16.906], [-4.728, 0.977, 16.998], [-3.367, 4.802, 17.074], [-3.369, 4.802, 19.167], [-2.043, 2.23, 19.156], [-0.697, -0.31, 19.157], [-6.04, 3.518, 19.156], [-4.694, 0.979, 19.156], [-4.034, 2.885, 19.104], [-2.699, 0.324, 19.104], [-1.352, 4.158, 19.142], [-6.723, 1.604, 19.142], [-5.382, 5.445, 19.141], [-4.038, 2.885, 21.284], [-2.696, 0.327, 21.284], [-1.353, 4.164, 21.284], [-6.723, 1.606, 21.284], [-5.38, 5.443, 21.284], [-2.025, 2.246, 21.284], [-0.682, -0.312, 21.284], [-6.052, 3.524, 21.284], [-4.709, 0.967, 21.284], [-3.367, 4.804, 21.284], [-3.367, 4.804, 23.397], [-2.025, 2.246, 23.397], [-0.682, -0.312, 23.397], [-6.052, 3.524, 23.397], [-4.709, 0.967, 23.397], [-4.038, 2.885, 23.397], [-2.696, 0.327, 23.397], [-1.353, 4.164, 23.397], [-6.723, 1.606, 23.397], [-5.38, 5.443, 23.397]]}, "structure_relaxed_by_DFT": {"cell_angstrom": [[0.0, 6.395, 0.0], [-6.712, 0.0, 0.0], [0.0, 0.0, 28.897]], "elements": ["O", "O", "Sn", "Sn", "Sn", "Sn", "O", "O", "O", "O", "O", "O", "O", "O", "Sn", "Sn", "Sn", "Sn", "O", "O", "O", "O", "O", "O", "O", "O", "Sn", "Sn", "Sn", "Sn", "O", "O", "O", "O", "O", "O", "Ti", "Ti", "Ti", "Ti", "Ti", "N", "N", "N", "N", "N", "Ti", "Ti", "Ti", "Ti", "Ti", "N", "N", "N", "N", "N", "Ti", "Ti", "Ti", "Ti", "Ti", "N", "N", "N", "N", "N", "Ti", "Ti", "Ti", "Ti", "Ti", "N", "N", "N", "N", "N"], "positions_angstrom": [[-3.357, 0.0, 5.5], [-3.357, 3.197, 5.5], [-0.0, 6.395, 6.886], [-0.0, 3.197, 6.886], [-3.356, 1.599, 6.672], [-3.356, 4.796, 6.672], [-5.468, 1.598, 6.657], [-5.468, 4.796, 6.657], [-1.244, 1.598, 6.657], [-1.244, 4.796, 6.657], [-3.355, 6.395, 8.12], [-3.355, 3.197, 8.12], [-0.0, 0.0, 8.879], [-0.0, 3.197, 8.879], [-3.356, 0.0, 10.178], [-3.356, 3.197, 10.178], [0.0, 1.599, 10.178], [0.0, 4.796, 10.178], [-2.052, 1.599, 10.178], [-2.052, 4.796, 10.178], [-4.66, 1.599, 10.178], [-4.66, 4.796, 10.178], [-0.026, -0.015, 11.514], [0.022, 3.212, 11.513], [-3.336, 6.361, 12.25], [-3.375, 3.232, 12.249], [-0.081, 6.398, 13.548], [0.076, 3.196, 13.546], [-3.358, 1.6, 13.51], [-3.358, 4.796, 13.623], [-5.411, 1.538, 13.651], [-5.41, 4.871, 13.849], [-1.305, 1.664, 13.659], [-1.306, 4.72, 13.857], [-3.138, 0.064, 14.865], [-3.585, 3.136, 14.865], [-4.013, 2.896, 16.759], [-2.714, 0.312, 16.76], [-1.341, 4.172, 16.982], [-6.72, 1.605, 16.958], [-5.385, 5.433, 16.982], [-2.009, 2.223, 16.93], [-0.686, -0.315, 16.816], [-6.042, 3.524, 16.814], [-4.718, 0.986, 16.929], [-3.364, 4.802, 16.991], [-3.364, 4.802, 19.038], [-2.048, 2.237, 19.025], [-0.694, -0.307, 19.005], [-6.033, 3.518, 19.004], [-4.679, 0.973, 19.025], [-4.037, 2.889, 18.995], [-2.691, 0.321, 18.995], [-1.343, 4.156, 19.006], [-6.72, 1.605, 18.992], [-5.384, 5.449, 19.006], [-4.035, 2.885, 21.157], [-2.692, 0.327, 21.157], [-1.35, 4.164, 21.157], [-6.72, 1.606, 21.157], [-5.377, 5.443, 21.157], [-2.021, 2.246, 21.158], [-0.679, -0.312, 21.158], [-6.048, 3.525, 21.158], [-4.706, 0.967, 21.158], [-3.364, 4.804, 21.158], [-3.364, 4.804, 23.27], [-2.021, 2.246, 23.27], [-0.679, -0.312, 23.27], [-6.048, 3.525, 23.27], [-4.706, 0.967, 23.27], [-4.035, 2.885, 23.27], [-2.692, 0.327, 23.27], [-1.35, 4.164, 23.27], [-6.72, 1.606, 23.27], [-5.377, 5.443, 23.27]]}, "notes_on_the_results": {"known_limit": "The size of a negative barrier is unsure. Such a value says only that this method finds no barrier, with r²SCAN+rVV10's Fermi level above even HSE06's bulk conduction edge. Electrons can then enter the ceramic and bend its bands over 1 to 3 nm, so the value depends on the depth at which it's read, which here is the middle of a thin slab. On TiO₂ and titanates, and less so on NaTaO₃ and WO₃, a negative value may come more from the line-up than from bending, as it depends on which atoms place the edge. Which atoms place the edge correctly wasn't established.", "warnings": ["By PET-MAD's energies of known phases, these two would react, by 0.11 eV an atom. This is their contact before any new phase has grown."]}, "run_times": ["search of a film's placings with PET-MAD (76 atoms): 58 s on 16 vCPUs (AMD EPYC).", "r²SCAN+rVV10 relaxation of a slab, 5 runs (36 to 76 atoms): 17 to 195 s each on 16 vCPUs (AMD EPYC, Intel Xeon).", "r²SCAN+rVV10 levels of a slab (76 atoms): 22 s on 16 vCPUs (AMD EPYC)."]}